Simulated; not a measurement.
{"formula": "BaTeSe2", "space_group": "P2/m", "property": "orbital make-up of the electronic states", "method": {"name": "r²SCAN+rVV10, with Löwdin's projections of the states", "program": "our DFT code", "known_error": "In our tests on 61 crystals, our DFT code and VASP agreed within 0.05 eV on a centre and 1 point on a share nine times in ten, but another choice of orbitals often changes a share by 10 to 60% of itself, and typically moves a centre by 0.1 eV, or by 0.3 for an early metal's d and 0.7 for a metal's p."}, "notes": ["Our DFT code projects the states on free atoms' orbitals, made orthogonal by Löwdin's method, and our own script averages over energy, so counts and shares are approximate.", "A shell's centre is the mean energy of the middle 80% of its filled states, over all its element's atoms, and its marks are the means around their 10% and 90% points. Its count includes its share of the bonds, so a formally empty shell has one too.", "Energies are from the valence-band top, and states are counted down to −17 eV. A shell may have gaps between its marks, so its centre is a mean and needn't be a level. Weight in a distant band can pull a mark far out, and the centre too.", "The shares of the highest filled and the lowest empty state are means over any states that are degenerate with them. Those within 0.3 eV can differ, since a flatter band nearby can outweigh that state.", "The rest of the states lies in shells that aren't named, such as most elements' outer s, or in no orbital, as between the atoms. Most metals' empty p shells aren't projected on, so their neighbours' counts and shares take in part of that weight.", "The empty d shell of Ba is projected on for the shares, and not for the counts.", "The d shell of Ba is wide enough to take in part of the neighbours' states, so its weight in the filled states can be too high.", "These states are calculated without spin–orbit coupling, which would split Ba 5p, Se 4p and Te 5p."], "caution": "The crystal's structure or ground state is in some doubt; see the notes after the results.", "values": {"filled_shells": {"Ba 5p": {"electrons_per_atom": 6.0, "centre_eV": -13.44, "lower_mark_eV": -14.2, "upper_mark_eV": -12.7}, "Te 5s": {"electrons_per_atom": 2.0, "centre_eV": -11.07, "lower_mark_eV": -14.1, "upper_mark_eV": -5.0}, "Te 5p": {"electrons_per_atom": 3.8, "centre_eV": -3.23, "lower_mark_eV": null, "upper_mark_eV": -0.7}, "Se 4p": {"electrons_per_atom": 4.8, "centre_eV": -2.68, "lower_mark_eV": -5.4, "upper_mark_eV": -1.1}}, "shares_within_0.3_eV_of_the_valence_band_top_percent": {"Se 4p": 47, "Te 5p": 43, "Ba 5d": 6, "Te 5s": 1, "the rest": 3}, "shares_within_0.3_eV_of_the_conduction_band_bottom_percent": {"Te 5p": 36, "Ba 5d": 29, "Se 4p": 19, "the rest": 16}, "shares_of_the_highest_filled_state_percent": {"Se 4p": 52, "Te 5p": 43, "Te 5s": 1, "Ba 5d": 1, "the rest": 3}, "shares_of_the_lowest_empty_state_percent": {"Te 5p": 35, "Ba 5d": 33, "Se 4p": 14, "the rest": 18}}, "structure": {"cell": {"a": 4.394, "b": 3.984, "c": 7.182, "beta": 105.81}, "sites": [["Ba", "1a", 0, 0, 0], ["Te", "1g", 0.5, 0, 0.5], ["Se", "2n", 0.3985, 0.5, 0.7552]], "relaxed_in": "r²SCAN+rVV10", "starting_structure": "a calculated one from the Alexandria database"}, "ground_state": {"method": "r²SCAN+rVV10", "program": "our DFT code", "energy_above_hull_meV_per_atom": 95, "magnetic_order": "none"}, "notes_on_the_results": {"notes": ["Part of Te 5p lies far down, among the s bands, which pull its lower mark down to −7.4 eV, so that isn't given as a value.", "The highest energy at which Ba 5p holds most of the states is −13.04 eV, with no empty range between that and the next filled states.", "The remaining notes are on the crystal's structure and ground state.", "Another structure of this formula, one from Alexandria in space group Pm, lies 76 meV per atom below the crystal.", "In r²SCAN+rVV10, a gap as narrow as this crystal's is often half the real one, or less."]}, "run_times": {"this_property": ["Our DFT code, r²SCAN+rVV10 single point with density of states, 2 runs (4 atoms, 280 k-points, 1,456-point k-mesh for the density of states): 8 s each on 16 vCPUs (AMD EPYC).", "Of these, the runs added for the analysis of the shells (methods run: r²SCAN+rVV10) used 2.1 vCPU-minutes.", "Of these, the runs added for the analysis of the band edges (methods run: r²SCAN+rVV10) used 2.1 vCPU-minutes.", "A calculation may also rest on runs that weren't added for it."]}}